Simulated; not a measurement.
{"formula": "LiCl3", "space_group": "P2_1/m", "property": "orbital make-up of the electronic states", "method": {"name": "r²SCAN+rVV10, with Löwdin's projections of the states", "program": "our DFT code", "known_error": "In our tests on 61 crystals, our DFT code and VASP agreed within 0.05 eV on a centre and 1 point on a share nine times in ten, but another choice of orbitals often changes a share by 10 to 60% of itself, and typically moves a centre by 0.1 eV, or by 0.3 for an early metal's d and 0.7 for a metal's p."}, "notes": ["Our DFT code projects the states on free atoms' orbitals, made orthogonal by Löwdin's method, and our own script averages over energy, so counts and shares are approximate.", "A shell's centre is the mean energy of the middle 80% of its filled states, over all its element's atoms, and its marks are the means around their 10% and 90% points. Its count includes its share of the bonds, so a formally empty shell has one too.", "Energies are from the valence-band top, and states are counted down to −17 eV. A shell may have gaps between its marks, so its centre is a mean and needn't be a level. Weight in a distant band can pull a mark far out, and the centre too.", "The shares of the highest filled and the lowest empty state are means over any states that are degenerate with them. Those within 0.3 eV can differ, since a flatter band nearby can outweigh that state.", "The rest of the states lies in shells that aren't named, such as most elements' outer s, or in no orbital, as between the atoms. Most metals' empty p shells aren't projected on, so their neighbours' counts and shares take in part of that weight.", "The remaining notes are on the crystal's structure and ground state.", "The gap of a halide in r²SCAN+rVV10 is typically 25 to 35% too narrow, by our tests."], "caution": "The crystal's structure or ground state is in some doubt; see the notes after the results.", "values": {"filled_shells": {"Cl 3p": {"electrons_per_atom": 5.2, "centre_eV": -2.04, "lower_mark_eV": -5.0, "upper_mark_eV": -0.4}}, "shares_within_0.3_eV_of_the_valence_band_top_percent": {"Cl 3p": 99, "the rest": 1}, "shares_within_0.3_eV_of_the_conduction_band_bottom_percent": {"Cl 3p": 89, "the rest": 11}, "shares_of_the_highest_filled_state_percent": {"Cl 3p": 100}, "shares_of_the_lowest_empty_state_percent": {"Cl 3p": 87, "the rest": 13}}, "structure": {"cell": {"a": 4.804, "b": 3.797, "c": 10.077, "beta": 105.31}, "sites": [["Li", "2e", 0.2166, 0.25, 0.446], ["Cl", "2e", 0.2453, 0.25, 0.9138], ["Cl", "2e", 0.6962, 0.25, 0.4029], ["Cl", "2e", 0.8488, 0.25, 0.7847]], "relaxed_in": "r²SCAN+rVV10", "starting_structure": "a calculated one from the Alexandria database"}, "ground_state": {"method": "r²SCAN+rVV10", "program": "our DFT code", "energy_above_hull_meV_per_atom": 57, "magnetic_order": "none"}, "notes_on_the_results": {"notes": ["The remaining notes are on the crystal's structure and ground state.", "The crystal's relaxation moved far from the starting structure."]}, "run_times": {"this_property": ["Our DFT code, r²SCAN+rVV10 single point with density of states (8 atoms, 126 k-points, 1,080-point k-mesh for the density of states): 11 s on 16 vCPUs (Intel Xeon)."]}}